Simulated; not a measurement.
{"formula": "ZrTiO4", "space_group": "I4_1md", "property": "effective masses", "method": {"name": "r²SCAN without spin–orbit coupling or phonons, as the bare bands' conductivity masses, averaged over each edge's carriers at 300 K", "program": "The DFT code and BoltzTraP2 26.3.1", "known_error": "In our tests against HSE06 with spin–orbit coupling, r²SCAN's mean masses were 8% off for the electrons of 12 semiconductors and 13% off for the holes of nine, which were mostly too light."}, "notes": ["A carrier's mass is the harmonic mean over directions.", "The distance to the next band is the least at one k-point, among the states within 0.1 eV of the edge.", "Coordinates of k are in the reciprocal axes of the conventional cell.", "The remaining notes are on the crystal's structure and ground state.", "The gap in r²SCAN is typically 20 to 30% too narrow, by our tests."], "values": {"electron_mass_mₑ": 2.2, "electron_masses_by_direction_mₑ": {"in the ab plane": 2.0, "along c": 2.6}, "electron_density_of_states_mass_mₑ": 6.8, "effective_density_of_conduction_states_at_300_K_per_cm3": 4.4e+20, "conduction_bottom_at": "zone-boundary point k = (0.5, 0.5, 0)", "distance_to_the_next_conduction_band_eV": 0.0, "hole_mass_mₑ": 2.0, "hole_masses_by_direction_mₑ": {"in the ab plane": 1.8, "along c": 2.6}, "hole_density_of_states_mass_mₑ": 2.1, "effective_density_of_valence_states_at_300_K_per_cm3": 7.5e+19, "valence_top_at": "Γ", "distance_to_the_next_valence_band_eV": 0.49}, "structure": {"cell": {"a": 6.696, "c": 6.219}, "sites": [["Zr", "4a", 0, 0, 0], ["Ti", "4a", 0, 0, 0.4996], ["O", "8b", 0, 0.1915, 0.2669], ["O", "8b", 0, 0.1964, 0.7361]], "relaxed_in": "r²SCAN", "starting_structure": "a calculated one from the Alexandria database"}, "ground_state": {"method": "r²SCAN", "program": "dft", "energy_above_hull_meV_per_atom": 63, "magnetic_order": "none"}, "notes_on_the_results": {"notes": ["Two bands meet at the conduction bottom, to within 5 meV.", "The remaining notes are on the crystal's structure and ground state.", "Another structure of this formula, one from Alexandria in space group P2/c, lies 59 meV per atom below the crystal."]}, "run_times": {"this_property": ["r²SCAN single point with band energies, 3 runs (12 atoms, 4×4×4 k-mesh): from 6 s (bands at 1 k-point) to 14 s (bands at 127 k-points) on 4 vCPUs (AMD EPYC), summing to 30 s.", "r²SCAN single point with band energies, 4 runs (12 atoms, 4×4×4 k-mesh): from 10 s (bands at 251 k-points) to 16 s (bands at 320 k-points) on 16 vCPUs (AMD EPYC), summing to 51 s.", "BoltzTraP2, band interpolation and Boltzmann transport (12 atoms, 7 bands, 637 irreducible k-points): 27 s on 4 vCPUs (AMD EPYC).", "Together these used 17 vCPU-minutes."]}}